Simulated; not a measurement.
{"formula": "Ni2SbAs", "space_group": "Pbcm", "property": "optical response and colour of a metal", "method": {"name": "r²SCAN", "program": "dft", "known_error": "In our tests on 21 metals, its reflectance near 633 nm missed the measured one by 4 percentage points in the median, but by 19 to 28 in copper, TiN and AuAl₂, and in an earlier test by 38 in VN."}, "notes": ["The spectrum is that of independent particles, without local fields or spin–orbit coupling. The free electrons' damping isn't calculated, but taken as 0.1 eV. The transitions between bands are smeared by 0.1 eV, and their lifetimes, which would smooth peaks and dips, are left out.", "A reflectance is a flat surface's at normal incidence, and the colour is that of its mirror reflection in daylight. They and ε are means over polarisations. The film is free-standing and has that mean ε, and the sunlight is AM1.5G. The sphere is far smaller than the wavelength, and a value for a range is a mean over photon energy. The dip is the lowest clear local minimum from 390 to 750 nm, and its place is only rough.", "The lowest plasmon is taken as the first energy at which ε₁ rises through zero with an ε₂ under 2, or under 5 if that zero is sharp. The strongest peak of energy loss can lie far higher. Over 8 eV ε₁ often grazes zero, so the plasmon can be many eV wide, and another zero could have counted. Its energy hasn't been tested against measurement."], "structure": {"cell": {"a": 7.504, "b": 6.556, "c": 5.076}, "sites": [["Ni", "4c", 0.1061, 0.25, 0], ["Ni", "4c", 0.6457, 0.25, 0], ["Sb", "4d", 0.3733, 0.0886, 0.25], ["As", "4d", 0.122, 0.5764, 0.25]], "relaxed_in": "r²SCAN", "starting_structure": "a calculated one from the Alexandria database"}, "values": {"unscreened_plasma_energy_of_free_electrons_eV": 5.85, "least_unscreened_plasma_energy_over_polarisations_eV": 5.76, "polarisation_of_plasmon_and_onset": "none, as they are those of the mean ε", "lowest_plasmon_eV": 18.65, "interband_onset_eV": null, "reflectance_percent": {"450 nm": 37, "550 nm": 58, "633 nm": 65, "650 nm": 67}, "permittivity_at_633_nm": {"ε1": -10, "ε2": 14}, "dip_in_reflectance": {"wavelength_nm": 420, "reflectance_percent": 33}, "interband_ε2": {"0.5 eV": 61, "0.75 eV": 40, "1 eV": 33, "1.25 eV": 27, "1.5 eV": 23, "2 eV": 13, "3 eV": 8.6, "5 eV": 8.5}, "plasmonic_quality_−ε1/ε2_at_633_nm": 0.7, "colour_CIELAB": {"L*": 81, "a*": 0, "b*": 20, "C*": 20}, "sunlight_absorbed_by_an_opaque_piece_percent": 34, "daylight_through_a_10_nm_film_percent": 35, "width_of_hyperbolic_range_eV": 0.0, "absorption_of_a_small_sphere_in_water_um2_per_um3": {"400 to 700 nm": 21, "700 to 1350 nm": 4.3}, "mean_interband_ε2_from_800_to_2500_nm": 35}, "ground_state": {"method": "r²SCAN", "program": "dft", "energy_above_hull_meV_per_atom": 23, "magnetic_order": "none"}, "notes_on_the_results": {"notes": ["The free electrons' plasma energy is 5.85 eV (5.9 along a, 5.8 along b and 5.9 along c). The mean ε₁ first rises through zero at 2.74 eV, but with an ε₂ of 8.0 that is too damped to count as a plasmon. The lowest zero that is sharp, or has little loss, is the plasmon at 18.65 eV.", "Up to 8 eV, the mean ε₂ of the transitions between bands has a local peak of 17 at 3.7 eV. It is already over 1 at 0.3 eV, the lowest energy that is looked at, so no onset is given. A clear window, in which it stays under 1 just above the plasmon, is looked for only where the plasmon lies under 5 eV.", "At 633 nm, depending on the polarisation, it reflects 68% along a, 65% along b and 63% along c, a contrast of 5 points.", "Between 0.5 and 5 eV, a small sphere of it in water absorbs with its most prominent peak at 2.62 eV, where its cross-section for each volume is 30 μm² per μm³ and ε is 0.11 + 6.1i for the polarisation that absorbs most. By 5 eV that cross-section has risen further, to 64. The sphere's plasmon needs ε₁ near −3.5 and a small ε₂.", "From 3.58 eV to 4.11 eV, ε₁ is negative for one polarisation and positive for another, and that is the widest of several such stretches. But to count as hyperbolic it has to be larger in size than ε₂ in both, and no such range is 0.05 eV wide. Within that stretch it comes nearest at 3.84 eV, where ε is −2.6 + 16i along a, −2.4 + 15i along b and 3.2 + 19i along c."]}, "run_times": {"this_property": ["r²SCAN single point with independent-particle optics (16 atoms, 240 k-points, 120-point k-mesh for the optics, 250 bands, k·p interpolation between the k-points): 8.3 min on 4 vCPUs (Intel Xeon)."]}}